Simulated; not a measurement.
{"formula": "Rb2Ga2Sb2Se", "space_group": "C2/m", "property": "spin–orbit splittings at the band edges", "method": {"name": "r²SCAN with spin–orbit coupling", "program": "dft", "known_error": "In our tests on 11 semiconductors with no atom heavier than tellurium, r²SCAN's split-off energies were typically 5% under the measured ones (in Carrier and Wei, arXiv:cond-mat/0403409), while its gaps are usually too narrow, and its spin splittings have had only one test against measurement (Sakano et al., arXiv:1205.3005)."}, "notes": ["The bands, and so the gap, were made self-consistent with spin–orbit coupling, with no atom moved.", "The crystal has an inversion, which with time reversal keeps every level twofold, so no band's spins are split.", "Coordinates of k are in the reciprocal axes of the conventional cell."], "caution": "Some of these results are doubtful; see the notes after them.", "structure": {"cell": {"a": 14.365, "b": 4.346, "c": 8.73, "beta": 122.19}, "sites": [["Rb", "4i", 0.4394, 0, 0.6717], ["Ga", "4i", 0.1888, 0, 0.0629], ["Sb", "4i", 0.1941, 0, 0.7532], ["Se", "2a", 0, 0, 0]], "relaxed_in": "r²SCAN+rVV10", "starting_structure": "a calculated one from the Alexandria database"}, "values": {"r²SCAN_gap_without_the_coupling_eV": 0.25, "r²SCAN_gap_with_the_coupling_eV": 0.18, "valence_top_at": "Γ", "conduction_bottom_at": "near k = (1.17, 0, −0.28)", "valence_spin_splitting_meV": 0, "valence_spin_splitting_coefficient_α_eV_Å": 0, "conduction_spin_splitting_meV": 0, "conduction_spin_splitting_coefficient_α_eV_Å": 0}, "ground_state": {"method": "r²SCAN+rVV10", "program": "dft", "energy_above_hull_meV_per_atom": 58, "magnetic_order": "none"}, "notes_on_the_results": {"notes": ["In so narrow a gap the coupling may have inverted the bands, which this calculation doesn't check.", "Without the coupling, the valence edge at Γ has three levels within 1.01 eV. With it, the second pair of levels there lies 482 meV lower than the first, and the third 1.18 eV lower. The closest fit to one threefold level has a split-off energy of 509 meV. That doesn't count as a value, since levels so far apart may be unrelated, and fit by chance.", "Without the coupling, the conduction edge isn't a threefold level that lies clear of the other bands, so it gets no split-off energy.", "The remaining notes are on the crystal's structure and ground state.", "In r²SCAN+rVV10, a gap as narrow as this crystal's is often half the real one, or less."]}, "run_times": {"this_property": ["r²SCAN single point, 2 runs (7 atoms): 8 s (48 k-points) and 18 s (189 k-points) on 4 vCPUs (Intel Xeon).", "r²SCAN single point with band energies (7 atoms, 108 k-points, bands at 139 k-points): 15 s on 16 vCPUs (Intel Xeon).", "r²SCAN single point with band energies, 5 runs (7 atoms, 108 k-points): from 13 s (bands at 10 k-points) to 29 s (bands at 51 k-points) on 4 vCPUs (Intel Xeon), summing to 1.7 min.", "r²SCAN+SOC single point with band energies (7 atoms, 60 k-points, with a search for the band edges over many further k-points): 22 s on 16 vCPUs (Intel Xeon).", "Together these used 19 vCPU-minutes."]}}